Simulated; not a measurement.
{"formula": "Sr2PdPt3Bi4", "space_group": "P-4m2", "property": "relaxed structure and formation energy", "method": {"name": "r²SCAN+rVV10", "program": "dft"}, "notes": ["A learned potential took the relaxation's first steps, and DFT finished it. No distortion of lower symmetry was looked for, except any that an order of spins or orbitals brings, so the crystal may be unstable against one.", "The hull is built from a list of measured and predicted phases of these elements, in the same method. Most of those were relaxed by a learned potential and then loosely by DFT, which in a few left the potential's cell as it was.", "In our tests the cohesive energies of 22 transition metals missed by 0.4 eV per atom on average, and a compound carries its elements' errors in proportion.", "Without spin–orbit coupling, which lowers free atoms of Tl, Pb, Bi and Po, the cohesive energy is too high.", "The states at the Fermi level are averaged over about 0.1 eV.", "A label such as Pt1 counts that element's sites, in the structure's order.", "Our list of phases has no other structure of this formula, so none was compared."], "structure": {"cell": {"a": 4.843, "c": 10.767}, "sites": [["Sr", "2g", 0, 0.5, 0.2353], ["Pd", "1a", 0, 0, 0], ["Pt", "1b", 0.5, 0.5, 0], ["Pt", "2g", 0, 0.5, 0.6271], ["Bi", "1c", 0.5, 0.5, 0.5], ["Bi", "1d", 0, 0, 0.5], ["Bi", "2g", 0, 0.5, 0.8766]], "relaxed_in": "r²SCAN+rVV10", "before_relaxation": {"source": "a calculated one from the Alexandria database", "space_group": "P-4m2", "cell": {"a": 4.896, "c": 11.009}, "sites": [["Sr", "2g", 0, 0.5, 0.231], ["Pd", "1a", 0, 0, 0], ["Pt", "1b", 0.5, 0.5, 0], ["Pt", "2g", 0, 0.5, 0.6285], ["Bi", "1c", 0.5, 0.5, 0.5], ["Bi", "1d", 0, 0, 0.5], ["Bi", "2g", 0, 0.5, 0.8756]]}}, "values": {"formation_energy_eV_per_atom": -0.614, "energy_above_hull_meV_per_atom": 29, "cohesive_energy_eV_per_atom": 4.3, "band_gap_eV": 0.0, "states_at_fermi_level_per_eV_per_atom": 0.49, "unenhanced_sommerfeld_coefficient_mJ_per_K2_per_mol_of_atoms": 1.16, "density_g_per_cm3": 11.2, "volume_Å3_per_atom": 25.26, "magnetic_order": "none", "formation_energy_with_spin_orbit_eV_per_atom": -0.532, "band_gap_with_spin_orbit_eV": 0.0, "states_at_fermi_level_with_spin_orbit_per_eV_per_atom": 0.5, "dimensions_of_bonding": 3, "is_polar": false, "nearest_neighbours_Å": {"Pt–Bi": 2.69, "Pd–Bi": 2.76, "Sr–Pd": 3.5}, "neighbours": {"Sr": "2 Pd at 3.50 Å, 6 Pt (2 at 3.50 and 4 at 3.73 Å) and 9 Bi (4 at 3.63, 4 at 3.74 and 1 at 3.86 Å)", "Pd": "4 Bi at 2.76 Å, 4 Pt at 3.42 Å and 4 Sr at 3.50 Å", "Pt1": "4 Bi at 2.76 Å, 4 Pd at 3.42 Å and 4 Sr at 3.50 Å", "Pt2": "5 Bi (1 at 2.69 and 4 at 2.78 Å) and 4 Sr at 3.73 Å", "Bi1 and Bi2": "4 Pt at 2.78 Å, 4 Bi at 3.42 Å and 4 Sr at 3.74 Å [distorted cuboctahedron]", "Bi3": "3 Pt (1 at 2.69 and 2 at 2.76 Å), 2 Pd at 2.76 Å and 5 Sr (4 at 3.63 and 1 at 3.86 Å)"}, "lowest_mixture_of_other_formulas": [{"formula": "SrPtBi", "space_group": "Pnma", "share_of_atoms": 0.5, "formation_energy_eV_per_atom": -0.868, "structure_is_from": "Alexandria"}, {"formula": "PtBi2", "space_group": "Pbca", "share_of_atoms": 0.2, "formation_energy_eV_per_atom": -0.274, "structure_is_from": "the Materials Project"}, {"formula": "PdBi", "space_group": "P6_3/mmc", "share_of_atoms": 0.2, "formation_energy_eV_per_atom": -0.306, "structure_is_from": "the Materials Project"}, {"formula": "SrPt2", "space_group": "Fd-3m", "share_of_atoms": 0.1, "formation_energy_eV_per_atom": -0.928, "structure_is_from": "the Materials Project"}], "energy_above_that_mixture_meV_per_atom": 29}, "notes_on_the_results": {"notes": ["The values with spin–orbit coupling rest on a further run, with no atom moved. All the others leave it out. In our tests on four compounds of Pb, formation energies lay 0.12 eV per atom below measured enthalpies on average without the coupling, and 0.03 below with it. The coupling's change in the states at the Fermi level is only rough, above all near a band's edge, since its tetrahedra aren't corrected for the bands' curvature.", "The formation energy is relative to fcc Sr (ferromagnetic in r²SCAN+rVV10, unlike the real metal; the moments lower that metal by about 8 meV per Sr atom), fcc Pd (ferromagnetic in r²SCAN+rVV10, unlike the real metal; the moments lower that metal by about 10 meV per Pd atom), fcc Pt and rhombohedral Bi.", "No lower state came from starting with parallel or opposed spins."], "on_the_method": {"known_error": "On compounds with a large volume per atom in our tests, it missed measured formation enthalpies by 0.06 eV per atom and volumes by 1.7% on average. Its competing phases and elements may have used any of our builds. Put on one zero, their energies agreed within 0.13 meV per atom in nine of ten, but about one magnetic run in fifty ended in another state."}}, "run_times": {"relaxation_and_ground_state": ["The learned potential PET-MAD, first guess at the structure, which DFT may not use (10 atoms): 15 s on 4 vCPUs (AMD EPYC).", "r²SCAN+rVV10 single point, 7 runs (10 atoms): from 9 s (128 k-points, light settings) to 25 s (128 k-points, spin-polarised, light settings) on 4 vCPUs (AMD EPYC), summing to 2.5 min.", "r²SCAN+rVV10 single point, 4 runs (spin-polarised, light settings): from 11 s (10 atoms, 128 k-points) to 30 s (20 atoms, 64 k-points) on 16 vCPUs (AMD EPYC), summing to 77 s.", "r²SCAN+rVV10 relaxation (10 atoms, 144 k-points, 5 steps): 16 s on 16 vCPUs (AMD EPYC).", "r²SCAN+rVV10 single point with band energies (10 atoms, 192 k-points, bands at 101 k-points): 17 s on 16 vCPUs (AMD EPYC).", "r²SCAN+rVV10 single point with density of states (10 atoms, 72 k-points, 576-point k-mesh for the density of states): 11 s on 16 vCPUs (AMD EPYC).", "r²SCAN+rVV10+SOC single point with density of states (10 atoms, 72 k-points, 576-point k-mesh for the density of states): 34 s on 16 vCPUs (AMD EPYC).", "Together these used 52 vCPU-minutes."]}}